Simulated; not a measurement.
{"formula": "LaPt2GeSb", "space_group": "P2_1/m", "property": "optical response and colour of a metal", "method": {"name": "r²SCAN", "program": "dft", "known_error": "In our tests on 21 metals, its reflectance near 633 nm missed the measured one by 4 percentage points in the median, but by 19 to 28 in copper, TiN and AuAl₂, and in an earlier test by 38 in VN."}, "notes": ["The spectrum is that of independent particles, without local fields or spin–orbit coupling. The free electrons' damping isn't calculated, but taken as 0.1 eV. The transitions between bands are smeared by 0.1 eV, and their lifetimes, which would smooth peaks and dips, are left out.", "A reflectance is a flat surface's at normal incidence, and the colour is that of its mirror reflection in daylight. They and ε are means over polarisations. The film is free-standing and has that mean ε, and the sunlight is AM1.5G. The sphere is far smaller than the wavelength, and a value for a range is a mean over photon energy.", "r²SCAN misplaces the f levels of La, so the transitions from or to them are unreliable.", "The lowest plasmon is taken as the first energy at which ε₁ rises through zero with an ε₂ under 2, or under 5 if that zero is sharp. The strongest peak of energy loss can lie far higher. Over 8 eV ε₁ often grazes zero, so the plasmon can be many eV wide, and another zero could have counted. Its energy hasn't been tested against measurement."], "values": {"unscreened_plasma_energy_of_free_electrons_eV": 4.38, "least_unscreened_plasma_energy_over_polarisations_eV": 3.2, "polarisation_of_plasmon_and_onset": "in the direction in which the crystal conducts best", "lowest_plasmon_eV": 12.83, "interband_onset_eV": null, "reflectance_percent": {"450 nm": 45, "550 nm": 43, "633 nm": 46, "650 nm": 46}, "permittivity_at_633_nm": {"ε1": 2.3, "ε2": 14}, "interband_ε2": {"0.5 eV": 49, "0.75 eV": 26, "1 eV": 21, "1.25 eV": 18, "1.5 eV": 16, "2 eV": 14, "3 eV": 11, "5 eV": 8.2}, "colour_CIELAB": {"L*": 72, "a*": 2, "b*": -1, "C*": 2}, "sunlight_absorbed_by_an_opaque_piece_percent": 47, "daylight_through_a_10_nm_film_percent": 32, "width_of_hyperbolic_range_eV": 0.0, "absorption_of_a_small_sphere_in_water_um2_per_um3": {"400 to 700 nm": 16, "700 to 1350 nm": 7.9}, "mean_interband_ε2_from_800_to_2500_nm": 23}, "structure": {"cell": {"a": 4.559, "b": 4.537, "c": 10.221, "beta": 91.4}, "sites": [["La", "2e", 0.2363, 0.25, 0.2609], ["Pt", "2e", 0.2533, 0.25, 0.6063], ["Pt", "2e", 0.7993, 0.25, 0.0051], ["Ge", "2e", 0.7483, 0.25, 0.4999], ["Sb", "2e", 0.2899, 0.25, 0.8646]], "relaxed_in": "r²SCAN", "starting_structure": "a guess, made by putting other elements into another crystal's structure, and relaxing or resizing it with learned potentials"}, "ground_state": {"method": "r²SCAN", "program": "dft", "energy_above_hull_meV_per_atom": 0, "magnetic_order": "none"}, "notes_on_the_results": {"notes": ["The free electrons' plasma energy is 4.38 eV (5.0 along b, 4.7 nearly perpendicular to the bc plane and 3.2 at 4° from c). The plasmon is given for light polarised in the direction in which the crystal conducts best. That polarisation's ε₁ first rises through zero at 1.54 eV, but with an ε₂ of 15 that is too damped to count as a plasmon. The lowest zero that is sharp, or has little loss, is the plasmon at 12.83 eV.", "For light polarised in the direction in which the crystal conducts best, the ε₂ of the transitions between bands is already over 1 at 0.3 eV, the lowest energy that is looked at, so no onset is given. A clear window, in which it stays under 1 just above the plasmon, is looked for only where the plasmon lies under 5 eV.", "At 633 nm, depending on the polarisation, the reflectance runs from 43 to 47%, a contrast of 5 points by the unrounded values.", "The absorption of a small sphere of it in water has no strong, clear peak between 0.5 and 5 eV, but rises to 53 μm² per μm³ by 5 eV. The sphere's plasmon needs ε₁ near −3.5 and a small ε₂.", "From 5.14 eV to 6.49 eV, ε₁ is negative for one polarisation and positive for another, and that is the widest of several such stretches. But to count as hyperbolic it has to be larger in size than ε₂ in both, and no such range is 0.05 eV wide. Within that stretch it comes nearest at 5.32 eV, where ε is −0.64 + 7.9i at 8° from c and 0.89 + 7.3i along b.", "The remaining notes are on the crystal's structure and ground state.", "The crystal's relaxation began in space group P-1 with 10 atoms in the primitive cell, and ended within 0.03 Å of the higher symmetry of space group P2_1/m."]}, "run_times": {"this_property": ["r²SCAN single point with independent-particle optics (10 atoms, 294 k-points, 147-point k-mesh for the optics, 183 bands, k·p interpolation between the k-points): 72 s on 16 vCPUs (AMD EPYC)."]}}